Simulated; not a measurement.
{"formula": "Rb3AcNb2O8", "space_group": "P-3m1", "property": "relaxed structure and formation energy", "method": {"name": "r²SCAN", "program": "dft", "known_error": "On oxides and halides in our tests, it missed measured formation enthalpies by 0.07 eV per atom and volumes by 1% on average."}, "notes": ["A learned potential took the relaxation's first steps, and DFT finished it. No distortion of lower symmetry was looked for, except any that an order of spins or orbitals brings, so the crystal may be unstable against one.", "The values with spin–orbit coupling rest on a further run, with no atom moved. All the others leave it out.", "The hull is built from a list of measured and predicted phases of these elements, in the same method. Most of those were relaxed by a learned potential and then loosely by DFT, which in a few left the potential's cell as it was.", "In our tests the cohesive energies of 22 transition metals missed by 0.4 eV per atom on average, and a compound carries its elements' errors in proportion.", "A label such as Rb1 counts that element's sites, in the structure's order.", "The formation energy is relative to bcc Rb, fcc Ac, bcc Nb and O₂ molecules.", "Our list of phases has no other structure of this formula, so none was compared.", "Actinium has no stable isotope, so this crystal is radioactive.", "In a wide-gap oxide of Ti, V, Nb, Ta, Mo or W, the gap in r²SCAN is typically 0 to 15% below the measured edge of absorption, by our tests."], "values": {"formation_energy_eV_per_atom": -2.795, "energy_above_hull_meV_per_atom": 21, "cohesive_energy_eV_per_atom": 5.75, "band_gap_eV": 4.85, "gap_is_direct": false, "least_direct_gap_eV": 4.9, "density_g_per_cm3": 4.59, "volume_Å3_per_atom": 20.61, "magnetic_order": "none", "formation_energy_with_spin_orbit_eV_per_atom": -2.794, "band_gap_with_spin_orbit_eV": 4.85, "least_direct_gap_with_spin_orbit_eV": 4.88, "dimensions_of_bonding": 3, "is_polar": false, "nearest_neighbours_Å": {"Nb–O": 1.79, "Ac–O": 2.48, "Rb–O": 2.63}, "neighbours": {"Rb1": "12 O (6 at 3.19 and 6 at 3.71 Å)", "Rb2": "10 O (1 at 2.63, 6 at 3.22 and 3 at 3.44 Å)", "Ac": "6 O at 2.48 Å [AcO₆ octahedron, angles 86 to 94°]", "Nb": "4 O (1 at 1.79 and 3 at 1.87 Å) [NbO₄ tetrahedron]", "O1": "1 Nb at 1.79 Å and 4 Rb (1 at 2.63 and 3 at 3.71 Å)", "O2": "1 Nb at 1.87 Å, 1 Ac at 2.48 Å and 4 Rb (1 at 3.19, 2 at 3.22 and 1 at 3.44 Å)"}, "shortest_distances_of_other_pairs_Å": {"Rb–Nb": 3.65, "Rb–Ac": 3.98}, "lowest_mixture_of_other_formulas": [{"formula": "Rb3NbO4", "space_group": "Pnma", "share_of_atoms": 0.571, "formation_energy_eV_per_atom": -2.359, "structure_is_from": "Alexandria"}, {"formula": "AcNbO4", "space_group": "I4_1/a", "share_of_atoms": 0.429, "formation_energy_eV_per_atom": -3.424, "structure_is_by_analogy": true}], "energy_above_that_mixture_meV_per_atom": 21}, "structure": {"cell": {"a": 6.426, "c": 8.069}, "sites": [["Rb", "1a", 0, 0, 0], ["Rb", "2d", "1/3", "2/3", 0.3207], ["Ac", "1b", 0, 0, 0.5], ["Nb", "2d", "1/3", "2/3", 0.7731], ["O", "2d", "1/3", "2/3", 0.995], ["O", "6i", 0.1765, 0.8235, 0.6884]], "relaxed_in": "r²SCAN", "before_relaxation": {"source": "a calculated one from the Alexandria database", "space_group": "P-3m1", "cell": {"a": 6.517, "c": 8.244}, "sites": [["Rb", "1a", 0, 0, 0], ["Rb", "2d", "1/3", "2/3", 0.3079], ["Ac", "1b", 0, 0, 0.5], ["Nb", "2d", "1/3", "2/3", 0.7648], ["O", "2d", "1/3", "2/3", 0.9858], ["O", "6i", 0.1756, 0.8244, 0.6837]]}}, "notes_on_the_results": {"notes": ["Through its 6 O, Ac shares corners with 6 Nb. Through its 4 O, Nb shares corners with 3 Ac. That count leaves out Rb.", "No moments survive from a start with parallel spins.", "The band gap is indirect, from M to Γ. The least direct gap lies at Γ."]}, "run_times": {"relaxation_and_ground_state": ["The learned potential PET-MAD, first guess at the structure, which DFT may not use (14 atoms): 11 s on 4 vCPUs (AMD EPYC).", "r²SCAN single point, 3 runs (14 atoms): from 8 s (18 k-points) to 25 s (36 k-points, spin-polarised) on 4 vCPUs (AMD EPYC), summing to 51 s.", "r²SCAN relaxation (14 atoms, 36 k-points, 7 steps): 45 s on 4 vCPUs (AMD EPYC).", "r²SCAN single point with band energies, 2 runs (14 atoms, 36 k-points): 11 s (bands at 9 k-points) and 21 s (bands at 46 k-points) on 4 vCPUs (AMD EPYC).", "r²SCAN+SOC single point with band energies (14 atoms, 18 k-points, bands at 9 k-points): 25 s on 16 vCPUs (AMD EPYC).", "Together these used 16 vCPU-minutes."]}}